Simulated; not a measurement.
{"material": "amorphous Si₅₆B₄₄ at 2.219 g/cm³", "family": "covalent amorphous films", "design": {"base": "B", "second": "Si", "second_percent": 56, "third": null, "third_percent": 0, "fourth": null, "fourth_percent": 0, "packing": 94}, "nominal_atomic_percent": {"B": 44.0, "Si": 56.0}, "method": "One cell of this glass, which learned potentials quenched from the melt and DFT then relaxed. One cell's values scatter about the glass's. Springs hindered gas molecules from forming while it was hot, and where there is Si they also hinder any O from bonding to C or H. The density is an input. So fast a quench leaves far more dangling bonds than a real film has, and the composition may really crystallise or unmix. VASP then calculated the cells in r²SCAN+rVV10 at one k-point, without spin. A cell counts as relaxed if no force is over 0.15 eV/Å. A learned potential proposes how the ions follow a strain or a field, and directions in which it slides are pinned. That can leave one cell's modulus a fifth too high. The moduli are Voigt's averages, an upper bound. Neighbours are counted within 0.4 Å of the sum of their covalent radii but not across four-membered rings, and their means are over the atoms other than hydrogen. The mean bond length averages each kind of bond's median, and leaves out bonds to hydrogen. The formation energy is from the elements' crystals and molecules, whose runs had their own cutoff and k-meshes, with no correction. The electrons' responses are plain r²SCAN's. The spectrum is of independent electrons on a finer mesh, with the empty bands raised by HSE06's shift. The index is at 633 nm, from ε∞ in a finite field, with that spectrum's dispersion. A defect's absorption can pull a cell's index below √ε∞.", "check_against_measurements": {"summary": "Against measurements on deposited films, at their measured densities, this method's mean error, and its root-mean-square error in a change, were: Young's modulus 15% high and 31% (9 cases, and 4 with no value); index 31% high and 76% (10 cases, and 7 with no value); dielectric constant κ 4% low and 23% (13 cases, and 1 with no value). Over amorphous materials of all sorts, they were 1% high and 2% for 50 bond lengths, and 1% high and 13% for 53 coordination numbers. The index did no better than predicting no change. No formation energy or thermal conductivity was compared.", "properties": {"Young's modulus": {"bar": "missed, with an error in a change of 31%, against a bar of 22% and 143% for predicting no change", "least_change_taken_as_resolved": "37%"}, "dielectric constant κ": {"bar": "missed, with an error in a change of 23%, against a bar of 15% and 40% for predicting no change", "least_change_taken_as_resolved": "27%"}, "mean bond length": {"bar": "missed, with an error in a change of 2.7% among films, against a bar of 2% and 22% for predicting no change", "least_change_taken_as_resolved": "4%"}, "mean coordination number": {"bar": "missed, with an error in a change of 13% (15% among films), against a bar of 10% and 69% for predicting no change", "least_change_taken_as_resolved": "17%"}}, "failed": {"refractive index": "an error in a change of 76%, against a bar of 3.5% and 18% for predicting no change"}}, "atoms_in_the_cell": {"B": 44, "Si": 56}, "density_g_per_cm3": 2.219, "youngs_modulus_gpa": 141.749, "mean_coordination": 4.64, "mean_bond_length_angstrom": 2.072, "formation_energy_ev_per_atom": 0.311, "pressure_gpa": -1.921, "bulk_modulus_gpa": 86.529, "shear_modulus_gpa": 57.764, "failures": [], "structure_from_the_learned_potential": {"cubic_cell_side_angstrom": 11.53, "positions_angstrom": {"B": [[2.993, 7.045, 2.171], [2.689, 8.344, 4.723], [4.636, 4.548, 0.001], [10.955, 5.924, 3.186], [2.926, 6.917, 3.955], [9.394, 3.569, 4.252], [4.763, 2.991, 0.74], [11.324, 9.773, 5.692], [5.853, 7.347, 0.788], [7.863, 1.954, 8.371], [5.186, 3.227, 10.516], [10.43, 5.086, 4.751], [10.323, 8.239, 5.984], [4.126, 7.539, 0.922], [10.235, 9.606, 7.086], [9.313, 3.648, 2.487], [11.097, 3.454, 4.76], [8.902, 8.32, 4.857], [10.479, 11.22, 6.357], [5.797, 10.242, 0.533], [0.444, 4.787, 2.283], [3.205, 5.531, 11.118], [8.637, 10.045, 4.873], [0.506, 4.802, 4.046], [8.8, 10.646, 6.696], [0.552, 3.222, 3.311], [6.133, 0.278, 0.233], [7.71, 9.317, 3.683], [6.836, 8.799, 0.445], [9.057, 0.164, 5.363], [1.932, 8.13, 3.037], [5.697, 1.807, 11.475], [10.248, 5.022, 1.84], [7.562, 1.408, 0.204], [8.792, 10.549, 9.782], [4.862, 6.189, 0.036], [5.334, 8.869, 1.509], [3.548, 5.682, 2.888], [10.481, 2.506, 3.357], [8.734, 8.907, 6.509], [10.452, 9.037, 4.398], [9.316, 5.214, 3.395], [10.336, 10.816, 4.575], [5.814, 3.159, 2.148]], "Si": [[2.27, 2.209, 3.461], [3.753, 2.853, 9.067], [7.668, 2.909, 1.624], [4.438, 0.201, 6.597], [7.807, 11.441, 8.256], [1.25, 1.323, 11.384], [2.118, 5.317, 5.101], [8.308, 9.53, 1.753], [1.105, 5.204, 7.293], [9.643, 3.011, 8.393], [7.941, 8.806, 10.153], [2.184, 10.004, 2.177], [2.191, 5.082, 1.317], [5.582, 10.463, 8.209], [11.084, 3.109, 1.457], [6.888, 2.759, 6.828], [4.751, 11.044, 10.342], [5.72, 9.309, 3.52], [9.107, 0.61, 10.761], [11.402, 7.932, 2.976], [4.582, 2.474, 6.884], [8.381, 4.832, 10.03], [2.841, 2.724, 1.232], [3.698, 9.494, 0.402], [2.826, 5.085, 9.082], [6.656, 5.076, 6.826], [8.145, 2.048, 4.98], [8.03, 6.788, 3.774], [0.274, 11.127, 1.282], [10.114, 7.885, 10.698], [10.297, 9.511, 9.07], [8.663, 5.81, 7.841], [7.654, 7.032, 1.451], [2.822, 0.697, 9.694], [11.48, 3.147, 6.738], [9.413, 5.948, 0.269], [7.629, 7.937, 7.914], [0.138, 0.926, 7.493], [8.13, 0.381, 1.957], [2.258, 11.346, 7.511], [10.537, 9.11, 1.098], [6.458, 1.526, 3.372], [6.037, 5.242, 10.139], [4.946, 11.392, 4.282], [1.79, 9.889, 5.668], [4.9, 5.962, 8.226], [4.723, 7.917, 5.111], [10.381, 0.532, 2.962], [2.624, 11.461, 3.937], [6.105, 6.01, 4.767], [10.587, 6.247, 6.456], [5.347, 8.182, 7.434], [3.588, 3.475, 4.975], [5.026, 4.467, 3.423], [7.252, 2.69, 10.112], [11.012, 1.676, 9.808]]}}, "structure_relaxed_by_dft": {"cubic_cell_side_angstrom": 11.53, "positions_angstrom": {"B": [[2.966, 7.041, 2.143], [2.742, 8.374, 4.645], [4.51, 4.626, 11.5], [10.934, 5.92, 3.188], [2.861, 6.891, 3.885], [9.371, 3.567, 4.278], [4.758, 2.968, 0.692], [11.337, 9.748, 5.662], [5.955, 7.429, 0.782], [7.865, 1.967, 8.349], [5.198, 3.28, 10.488], [10.428, 5.074, 4.754], [10.339, 8.226, 6.001], [4.264, 7.549, 1.074], [10.296, 9.602, 7.097], [9.271, 3.659, 2.51], [11.091, 3.434, 4.715], [8.9, 8.33, 4.918], [10.522, 11.204, 6.341], [5.735, 10.29, 0.574], [0.408, 4.758, 2.266], [2.92, 5.112, 10.979], [8.604, 10.052, 4.941], [0.503, 4.788, 4.023], [8.851, 10.65, 6.723], [0.523, 3.212, 3.266], [6.105, 0.319, 0.236], [7.686, 9.367, 3.723], [6.871, 8.878, 0.501], [9.018, 0.149, 5.369], [1.916, 8.136, 3.023], [5.743, 1.843, 11.338], [10.209, 5.028, 1.853], [7.58, 1.404, 0.219], [8.865, 10.555, 9.794], [5.171, 6.092, 0.377], [5.335, 8.908, 1.572], [3.587, 5.671, 2.786], [10.448, 2.507, 3.351], [8.765, 8.906, 6.578], [10.442, 8.994, 4.41], [9.287, 5.216, 3.431], [10.326, 10.801, 4.585], [5.789, 3.164, 2.11]], "Si": [[2.238, 2.193, 3.407], [3.79, 2.814, 9.032], [7.641, 2.948, 1.623], [4.477, 0.176, 6.593], [7.849, 11.47, 8.267], [1.234, 1.306, 11.354], [2.112, 5.308, 5.084], [8.345, 9.589, 1.82], [1.064, 5.171, 7.235], [9.731, 2.876, 8.235], [7.937, 8.855, 10.18], [2.168, 10.008, 2.149], [2.125, 5.076, 1.275], [5.618, 10.466, 8.236], [10.979, 3.114, 1.422], [6.845, 2.774, 6.842], [4.75, 11.065, 10.339], [5.697, 9.336, 3.561], [9.163, 0.626, 10.754], [11.381, 7.917, 2.975], [4.542, 2.455, 6.838], [8.305, 4.903, 10.088], [2.833, 2.681, 1.168], [3.714, 9.457, 0.399], [2.742, 4.982, 8.974], [6.594, 5.089, 6.884], [8.119, 2.059, 5.016], [8.003, 6.785, 3.819], [0.268, 11.139, 1.284], [10.101, 7.927, 10.728], [10.352, 9.492, 9.063], [8.63, 5.795, 7.875], [7.772, 7.143, 1.5], [2.828, 0.675, 9.695], [11.527, 3.087, 6.636], [9.433, 5.989, 0.275], [7.617, 7.948, 7.961], [0.177, 0.918, 7.449], [8.146, 0.399, 2.003], [2.321, 11.293, 7.512], [10.541, 9.136, 1.119], [6.489, 1.513, 3.367], [6.01, 5.372, 10.193], [4.969, 11.425, 4.296], [1.805, 9.92, 5.585], [4.838, 6.023, 8.293], [4.724, 7.913, 5.161], [10.37, 0.532, 2.99], [2.658, 11.474, 3.884], [6.066, 5.986, 4.789], [10.559, 6.232, 6.482], [5.343, 8.201, 7.466], [3.55, 3.451, 4.929], [5.018, 4.431, 3.424], [7.369, 2.727, 10.119], [11.03, 1.696, 9.786]]}}, "run_times": ["melt and quenches on learned NEPs in LAMMPS, and an anneal on PET-MAD-S 1.6, 6 runs (100 atoms): 4,074 to 4,833 s each on 4 vCPUs (AMD EPYC).", "r²SCAN+rVV10 relaxation in VASP, 6 runs (100 atoms): 346 to 1,062 s each on 16 vCPUs (AMD EPYC, Intel Xeon).", "r²SCAN response to a field in VASP (100 atoms): 1,146 s on 16 vCPUs (AMD EPYC).", "r²SCAN+rVV10 force constants in VASP (100 atoms): 519 s on 16 vCPUs (AMD EPYC).", "r²SCAN+rVV10 elastic constants in VASP, 6 runs (100 atoms): 413 to 993 s each on 16 vCPUs (AMD EPYC, Intel Xeon).", "HSE06 levels in VASP, 4 runs (100 atoms): 51 to 84 s each on 16 vCPUs (AMD EPYC, Intel Xeon).", "r²SCAN optical spectrum in VASP, 4 runs (100 atoms): 269 to 385 s each on 16 vCPUs (AMD EPYC).", "r²SCAN response to a field in VASP, with no result, 3 runs: 50 to 3,121 s each on 16 vCPUs (AMD EPYC)."]}